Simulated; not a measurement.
{"material": "amorphous SiO₂/largely crystalline HfO₂ with an oxide layer of 50% Mg and 50% Sc, at 10.9×10¹⁴ cations/cm²", "family": "thinner and thicker dipole layers between amorphous silica and largely crystalline hafnia", "design": {"dopant": "Sc", "codopant": "Mg", "share": 50, "cations": 12}, "added_cations_1e14_per_cm2": {"Mg": 5.44, "Sc": 5.44}, "method": "Learned potentials made this structure. NEP89 quenched the two films, and PET-MAD relaxed them, and then, with every mass set to 25 u, melted the middle of the stack at 5000 K, held it at 3200 K for 4.5 ps, cooled it to 1400 K in 9 ps and then to 100 K, and relaxed it. r²SCAN at 500 eV (PAW, Γ point, dipole correction) then relaxed it for up to 12 steps, towards 0.12 eV/Å. Atoms tagged 0 stayed where the potentials put them, and those tagged 2 moved as one body. The undoped stacks' and crystalline oxides' values were calculated beforehand in the DFT code, with the same PAW files. A threshold shift is the vacuum step of a blank, which is the same stack with a layer of HfO₂, less this stack's. The blank's layer has as many cations as this one. What HSE06 adds to the blank is taken from a blank with eight. No cell was tested for whether bonds still join the silica to the hafnia.", "check_against_measurements": "At this dose the method failed its check. With La, Al and Y, mean shifts from the blank were 0.37 V off, where predicting no shift gives 0.29, though the three came out in the measured order. From the stack with no layer, which wasn't the check's zero, they were 0.20 V off. The measured values were interpolated or scaled from other doses, and the other elements and quantities are unchecked at this one. Measured with Mg alone, in other stacks: −0.2 V (Ritzenthaler et al., ICICDT 2015) and −0.5 V (Sato et al., VLSI Symposium 2008), both at unknown doses. Measured with Sc alone, in other stacks: −0.05 V for a whole film of its oxide, with fixed charge taken out (Adachi et al., ECS Transactions 11(4), 157, 2007).", "limits": "There is no silicon channel, gate metal or fixed charge, and the layer was put at the interface by hand. The potentials have no explicit long-range electrostatics. PET-MAD's energies favour large dipoles more than r²SCAN's do, so it probably exaggerates differences between layers. The slab's free faces can set its gap. The melt's height is fixed by an assumed volume for each oxide, which the added thickness mostly repeats.", "note": "This is one small glass. Its step scatters from glass to glass by 0.6 to 1.2 V, depending on the layer, so only the mean of many is a prediction. A state's shares are as the DFT code divides it among the atoms, and another division would give other shares.", "zero_of_the_shifts": "The blank only adds HfO₂ to HfO₂, which should shift nothing, yet its vacuum step lies 0.41 ± 0.05 V from that of the stack with no layer, for an unknown cause. So the zero of these shifts is unsure by about that much, and those from the blank were mostly more negative than the measured ones.", "threshold_shift_of_all_cells_V": {"mean": -0.558, "standard_error": 0.078, "cells": 127, "mean_from_the_stack_with_no_layer": -0.146}, "r2SCAN": {"vacuum_step_hafnia_less_silica_eV": -0.656, "slab_gap_eV": 4.212, "highest_filled_state_shares": {"O": 0.95, "Si": 0.0, "Hf": 0.04, "Sc": 0.0, "Mg": 0.0}, "lowest_empty_state_shares": {"O": 0.3, "Si": 0.01, "Hf": 0.05, "Sc": 0.61, "Mg": 0.02}, "threshold_shift_V": -0.392, "largest_force_left_eV_per_angstrom": 0.083, "dopants": {"Mg": {"effective_coordination_number": 4.05, "oxygen_bond_angstrom": 2.023, "share_of_its_oxygens_on_Si": 0.32, "share_of_its_oxygens_on_Hf": 0.59}, "Sc": {"effective_coordination_number": 4.87, "oxygen_bond_angstrom": 2.089, "share_of_its_oxygens_on_Si": 0.29, "share_of_its_oxygens_on_Hf": 0.62}}, "Si_O_Si_bridges": 41, "oxygens_on_one_Si": 14, "O_O_bonds": 0}, "structure_from_the_learned_potentials": {"cell_angstrom": [10.5, 10.5, 29.0], "elements": "O O Si O O Si O O O O Si Si O Si O O Si Si Si O Si O O O Si Si O O O O Si Si O O O O Si O O O O O Si O Si Si O Si O O O O Si O O O O O O O O Si O Si Si Si O O Si O O O O O Hf O O O O O O Hf Hf Hf Hf O Hf Hf O O O O O O O Hf O Hf O O O O O O Hf O Hf Hf O O Hf O Hf O O O O O Hf Hf Hf O O Hf O O O Hf O O O Hf Hf O O Hf O O O O Hf Hf O O Sc O Sc O Mg Sc O O Sc Mg O O Mg O O Sc O O O O Mg O O Mg O Sc Mg", "tags": "100111001101111001110010100101000110100000010100001100010110011111110101211221212111122111112222212112211222112221221111111122221112212212112222111111111111111111111111111", "positions_angstrom": [[0.05, 5.015, 10.974], [4.109, 6.675, 7.271], [1.584, 4.051, 7.794], [8.721, 9.711, 12.151], [8.036, 6.025, 10.498], [1.54, 5.538, 10.493], [2.352, 7.379, 5.517], [8.678, 5.124, 7.411], [2.307, 1.55, 9.708], [8.222, 3.731, 9.367], [1.629, 8.667, 6.238], [9.199, 5.715, 11.638], [3.728, 10.432, 12.803], [1.437, 8.58, 9.455], [1.172, 1.156, 15.047], [1.655, 8.47, 7.864], [7.398, 9.168, 8.327], [1.667, 8.991, 15.62], [9.28, 10.052, 10.635], [4.505, 2.312, 11.97], [3.836, 0.393, 6.096], [2.869, 3.189, 7.326], [0.527, 9.628, 16.639], [0.127, 3.354, 7.63], [3.332, 5.752, 13.043], [7.943, 5.652, 6.047], [7.91, 9.407, 5.227], [0.04, 9.103, 10.116], [6.96, 10.434, 7.407], [1.557, 7.039, 9.968], [5.672, 6.67, 7.69], [6.789, 10.482, 5.786], [5.194, 10.15, 5.546], [2.704, 9.531, 9.782], [9.075, 2.909, 14.46], [5.534, 3.272, 6.452], [7.484, 9.958, 13.206], [0.074, 8.82, 5.75], [6.182, 8.06, 8.386], [6.534, 6.389, 6.359], [7.602, 4.289, 5.174], [2.514, 9.981, 5.844], [3.943, 3.288, 6.096], [4.727, 0.438, 10.255], [9.007, 8.393, 5.953], [4.814, 0.706, 11.859], [3.984, 0.674, 7.701], [2.973, 6.073, 6.265], [8.116, 2.613, 7.077], [3.692, 1.853, 5.342], [6.606, 2.991, 13.23], [1.765, 4.332, 9.398], [9.042, 3.619, 7.925], [3.614, 4.779, 5.442], [7.008, 1.477, 5.142], [3.865, 7.211, 13.239], [8.846, 6.849, 5.4], [2.712, 5.358, 11.571], [9.033, 7.763, 15.332], [8.65, 8.45, 7.551], [5.913, 5.393, 8.658], [3.407, 0.451, 9.279], [9.838, 1.062, 10.541], [7.91, 3.792, 13.796], [5.442, 3.572, 12.248], [7.063, 4.874, 9.796], [6.582, 8.705, 13.791], [6.08, 4.241, 10.931], [7.038, 2.917, 5.911], [7.961, 9.697, 9.727], [1.665, 5.462, 7.016], [6.308, 0.35, 12.43], [0.481, 6.017, 23.852], [7.239, 4.632, 15.028], [2.919, 4.111, 19.723], [8.121, 7.758, 21.843], [5.4, 0.763, 22.038], [9.351, 4.268, 18.306], [8.165, 2.507, 23.798], [4.131, 9.622, 20.191], [0.475, 2.517, 23.857], [3.045, 1.397, 16.297], [2.921, 7.973, 19.736], [0.021, 6.988, 14.48], [5.232, 5.992, 18.185], [0.474, 9.52, 23.859], [6.873, 4.258, 23.425], [7.804, 7.691, 19.581], [6.934, 9.61, 19.3], [4.28, 4.074, 18.278], [4.31, 0.827, 18.018], [9.182, 5.982, 20.222], [8.121, 4.256, 21.84], [8.165, 9.504, 23.804], [5.4, 4.263, 22.035], [1.623, 7.768, 23.43], [0.15, 0.765, 22.041], [2.966, 0.87, 19.652], [2.871, 7.774, 21.843], [4.132, 2.493, 20.235], [9.634, 0.664, 18.265], [8.121, 0.755, 21.845], [5.4, 7.766, 22.037], [9.35, 2.491, 20.184], [2.24, 5.294, 16.237], [0.148, 7.768, 22.042], [4.285, 2.514, 22.324], [6.871, 7.759, 23.428], [0.145, 5.198, 15.51], [1.594, 2.571, 20.026], [1.621, 0.768, 23.433], [8.17, 6.002, 23.798], [9.536, 2.512, 22.327], [7.55, 1.974, 16.885], [5.724, 2.511, 23.852], [2.916, 9.519, 23.803], [4.164, 7.784, 18.208], [1.681, 9.762, 19.647], [7.853, 4.311, 19.708], [0.077, 9.16, 18.611], [0.188, 2.606, 18.58], [10.261, 2.625, 16.568], [6.769, 4.387, 17.822], [8.093, 0.725, 19.72], [2.872, 4.266, 21.839], [2.922, 6.018, 23.793], [2.919, 2.521, 23.801], [9.538, 6.012, 22.326], [6.1, 9.717, 16.345], [1.869, 1.446, 17.885], [3.78, 6.012, 20.08], [9.534, 9.515, 22.33], [6.87, 0.758, 23.43], [4.257, 5.634, 16.253], [5.728, 6.012, 23.849], [4.288, 6.015, 22.321], [9.312, 9.455, 20.225], [0.15, 4.263, 22.041], [1.521, 4.656, 18.211], [2.442, 3.332, 15.757], [1.626, 4.266, 23.427], [4.284, 9.515, 22.328], [5.723, 9.511, 23.856], [2.871, 0.772, 21.846], [7.168, 8.182, 15.832], [2.153, 5.343, 14.081], [0.737, 3.132, 14.544], [1.69, 7.376, 15.952], [4.536, 8.873, 13.793], [9.755, 0.807, 15.984], [6.694, 7.308, 17.635], [8.092, 0.219, 14.541], [0.845, 2.314, 10.756], [5.296, 9.467, 18.131], [4.616, 4.629, 13.225], [9.772, 6.839, 12.612], [1.771, 0.321, 13.329], [6.601, 5.991, 19.846], [6.882, 2.368, 19.621], [5.668, 2.572, 18.012], [1.052, 8.942, 14.098], [3.062, 9.842, 15.623], [4.939, 2.26, 15.873], [1.191, 2.19, 12.648], [5.216, 4.202, 15.222], [8.53, 4.565, 12.543], [1.212, 7.418, 18.896], [10.396, 5.993, 18.627], [9.24, 7.69, 18.223], [8.434, 3.724, 16.526], [6.516, 0.951, 15.608]]}, "structure_after_r2SCAN": {"cell_angstrom": [10.5, 10.5, 29.0], "elements": "O O Si O O Si O O O O Si Si O Si O O Si Si Si O Si O O O Si Si O O O O Si Si O O O O Si O O O O O Si O Si Si O Si O O O O Si O O O O O O O O Si O Si Si Si O O Si O O O O O Hf O O O O O O Hf Hf Hf Hf O Hf Hf O O O O O O O Hf O Hf O O O O O O Hf O Hf Hf O O Hf O Hf O O O O O Hf Hf Hf O O Hf O O O Hf O O O Hf Hf O O Hf O O O O Hf Hf O O Sc O Sc O Mg Sc O O Sc Mg O O Mg O O Sc O O O O Mg O O Mg O Sc Mg", "tags": "100111001101111001110010100101000110100000010100001100010110011111110101211221212111122111112222212112211222112221221111111122221112212212112222111111111111111111111111111", "positions_angstrom": [[0.138, 5.034, 10.902], [4.109, 6.675, 7.271], [1.584, 4.051, 7.794], [8.86, 9.786, 12.076], [8.118, 6.089, 10.35], [1.634, 5.557, 10.45], [2.352, 7.379, 5.517], [8.678, 5.124, 7.411], [2.353, 1.551, 9.687], [8.249, 3.733, 9.365], [1.629, 8.667, 6.238], [9.278, 5.789, 11.493], [3.86, 10.484, 12.71], [1.493, 8.604, 9.45], [1.351, 1.281, 14.846], [1.655, 8.47, 7.864], [7.398, 9.168, 8.327], [1.831, 9.109, 15.404], [9.342, 10.111, 10.546], [4.606, 2.345, 11.891], [3.836, 0.393, 6.096], [2.869, 3.189, 7.326], [0.682, 9.766, 16.39], [0.127, 3.354, 7.63], [3.512, 5.838, 12.873], [7.943, 5.652, 6.047], [7.91, 9.407, 5.227], [0.098, 9.151, 10.062], [6.96, 10.434, 7.407], [1.618, 7.068, 9.964], [5.672, 6.67, 7.69], [6.789, 10.482, 5.786], [5.194, 10.15, 5.546], [2.779, 9.528, 9.766], [9.212, 2.96, 14.258], [5.534, 3.272, 6.452], [7.613, 10.016, 13.1], [0.074, 8.82, 5.75], [6.182, 8.06, 8.386], [6.534, 6.389, 6.359], [7.602, 4.289, 5.174], [2.514, 9.981, 5.844], [3.943, 3.288, 6.096], [4.818, 0.463, 10.178], [9.007, 8.393, 5.953], [4.94, 0.748, 11.77], [3.984, 0.674, 7.701], [2.973, 6.073, 6.265], [8.116, 2.613, 7.077], [3.692, 1.853, 5.342], [6.736, 2.997, 13.116], [1.822, 4.331, 9.371], [9.042, 3.619, 7.925], [3.614, 4.779, 5.442], [7.008, 1.477, 5.142], [4.088, 7.287, 12.978], [8.846, 6.849, 5.4], [2.878, 5.359, 11.433], [9.226, 7.883, 15.102], [8.65, 8.45, 7.551], [5.913, 5.393, 8.658], [3.455, 0.458, 9.273], [9.866, 1.123, 10.387], [8.033, 3.84, 13.626], [5.542, 3.594, 12.188], [7.112, 4.911, 9.75], [6.733, 8.751, 13.663], [6.148, 4.304, 10.894], [7.038, 2.917, 5.911], [7.992, 9.711, 9.704], [1.665, 5.462, 7.016], [6.439, 0.406, 12.322], [0.672, 6.202, 23.572], [7.387, 4.716, 14.836], [3.086, 4.291, 19.462], [8.312, 7.943, 21.563], [5.591, 0.948, 21.758], [9.514, 4.43, 18.063], [8.356, 2.691, 23.518], [4.315, 9.802, 19.91], [0.666, 2.702, 23.577], [3.208, 1.537, 16.059], [3.09, 8.152, 19.466], [0.196, 7.1, 14.257], [5.394, 6.178, 17.962], [0.664, 9.705, 23.579], [7.064, 4.443, 23.145], [7.98, 7.868, 19.326], [7.114, 9.79, 19.049], [4.415, 4.26, 17.994], [4.468, 0.997, 17.78], [9.36, 6.174, 19.938], [8.312, 4.44, 21.56], [8.356, 9.688, 23.524], [5.591, 4.448, 21.755], [1.814, 7.953, 23.15], [0.341, 0.95, 21.761], [3.132, 1.044, 19.398], [3.062, 7.959, 21.563], [4.324, 2.677, 19.938], [9.824, 0.825, 17.993], [8.312, 0.94, 21.565], [5.591, 7.951, 21.757], [9.542, 2.65, 19.914], [2.418, 5.434, 16.026], [0.339, 7.952, 21.763], [4.476, 2.698, 22.044], [7.062, 7.943, 23.148], [0.289, 5.312, 15.289], [1.772, 2.753, 19.786], [1.812, 0.953, 23.153], [8.361, 6.187, 23.518], [9.727, 2.697, 22.047], [7.724, 2.098, 16.718], [5.915, 2.696, 23.572], [3.107, 9.704, 23.523], [4.339, 7.963, 17.945], [1.868, 9.929, 19.379], [8.016, 4.498, 19.458], [0.256, 9.327, 18.361], [0.378, 2.788, 18.336], [10.44, 2.785, 16.327], [6.918, 4.541, 17.59], [8.275, 0.909, 19.438], [3.063, 4.451, 21.559], [3.112, 6.203, 23.513], [3.11, 2.706, 23.521], [9.729, 6.197, 22.046], [6.222, 9.872, 16.142], [2.035, 1.607, 17.64], [3.965, 6.19, 19.8], [9.725, 9.7, 22.05], [7.061, 0.943, 23.15], [4.417, 5.828, 16.017], [5.919, 6.196, 23.569], [4.479, 6.2, 22.041], [9.498, 9.645, 19.954], [0.341, 4.448, 21.761], [1.671, 4.816, 17.969], [2.607, 3.476, 15.518], [1.817, 4.45, 23.148], [4.475, 9.7, 22.048], [5.914, 9.696, 23.576], [3.062, 0.957, 21.566], [7.387, 8.383, 15.679], [2.295, 5.534, 13.894], [0.875, 3.254, 14.363], [1.843, 7.502, 15.756], [4.68, 8.932, 13.7], [9.914, 0.957, 15.78], [6.885, 7.447, 17.409], [8.232, 0.266, 14.434], [0.865, 2.395, 10.63], [5.435, 9.671, 17.928], [4.734, 4.676, 13.139], [9.879, 6.939, 12.411], [1.907, 0.421, 13.134], [6.767, 6.17, 19.619], [7.064, 2.554, 19.403], [5.793, 2.738, 17.841], [1.244, 9.049, 13.871], [3.228, 9.948, 15.448], [5.107, 2.414, 15.685], [1.284, 2.301, 12.482], [5.386, 4.344, 15.11], [8.589, 4.651, 12.38], [1.382, 7.581, 18.643], [10.549, 6.176, 18.322], [9.4, 7.889, 17.948], [8.588, 3.859, 16.323], [6.662, 1.106, 15.44]]}, "run_times": ["melt and quench of 2 cells with the learned potential PET-MAD, 64 runs (171 atoms): 2,186 to 6,576 s each on 4 vCPUs (AMD EPYC, Intel Xeon).", "r²SCAN relaxation, 127 runs (171 atoms): 106 to 808 s each on 16 vCPUs (AMD EPYC, Intel Xeon).", "HSE06 single point, 4 runs (171 atoms): 643 to 748 s each on 16 vCPUs (AMD EPYC)."]}